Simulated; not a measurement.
{"formula": "NdIrSi", "space_group": "P2_13", "property": "optical response and colour of a metal", "method": {"name": "r²SCAN", "program": "our DFT code", "known_error": "In our tests on 21 metals, its reflectance near 633 nm missed the measured one by 4 percentage points in the median, but by 19 to 28 in copper, TiN and AuAl₂, and in an earlier test by 38 in VN."}, "notes": ["The spectrum is that of independent particles, without local fields or spin–orbit coupling. The free electrons' damping isn't calculated, but taken as 0.1 eV. The transitions between bands are smeared by 0.1 eV, and their lifetimes, which would smooth peaks and dips, are left out.", "A reflectance is a flat surface's at normal incidence, and the colour is that of its mirror reflection in daylight. They and ε are means over polarisations. The film is free-standing and has that mean ε, and the sunlight is AM1.5G. The sphere is far smaller than the wavelength, and a value for a range is a mean over photon energy. The dip is the lowest clear local minimum from 390 to 750 nm, and its place is only rough.", "The 4f electrons of Nd are held in the core, so every transition from or to them is missing.", "The lowest plasmon is taken as the first energy at which ε₁ rises through zero with an ε₂ under 2, or under 5 if that zero is sharp. The strongest peak of energy loss can lie far higher. Over 8 eV ε₁ often grazes zero, so the plasmon can be many eV wide, and another zero could have counted. Its energy hasn't been tested against measurement.", "The remaining notes are on the crystal's structure and ground state.", "Nd is calculated as trivalent, with its 4f electrons held in the core, so their moment and levels are left out. Its PAW file is pslibrary's, regenerated with an added f projector that was set by agreement with VASP.", "The ground state's values with spin–orbit coupling are our DFT code's without it, plus the changes that VASP finds in r²SCAN, since our DFT code can't add it with our PAW files that hold 4f electrons in the core."], "caution": "The crystal's structure or ground state is in some doubt; see the notes after the results.", "structure": {"cell": {"a": 6.332}, "sites": [["Nd", "4a", 0.1235, 0.1235, 0.1235], ["Ir", "4a", 0.4312, 0.4312, 0.4312], ["Si", "4a", 0.8374, 0.8374, 0.8374]], "relaxed_in": "r²SCAN", "starting_structure": "a calculated one from the Materials Project"}, "values": {"unscreened_plasma_energy_of_free_electrons_eV": 2.66, "lowest_plasmon_eV": 15.24, "interband_onset_eV": null, "reflectance_percent": {"450 nm": 49, "550 nm": 50, "633 nm": 54, "650 nm": 54}, "permittivity_at_633_nm": {"ε1": 2.7, "ε2": 23}, "dip_in_reflectance": {"wavelength_nm": 530, "reflectance_percent": 49}, "interband_ε2": {"0.5 eV": 21, "0.75 eV": 27, "1 eV": 25, "1.25 eV": 23, "1.5 eV": 30, "2 eV": 22, "3 eV": 12, "5 eV": 7.9}, "colour_CIELAB": {"L*": 77, "a*": 1, "b*": 2, "C*": 2}, "sunlight_absorbed_by_an_opaque_piece_percent": 47, "daylight_through_a_10_nm_film_percent": 23, "absorption_of_a_small_sphere_in_water_um2_per_um3": {"400 to 700 nm": 15, "700 to 1350 nm": 4.1}, "mean_interband_ε2_from_800_to_2500_nm": 26}, "ground_state": {"method": "r²SCAN", "program": "our DFT code", "energy_above_hull_meV_per_atom": 0, "magnetic_order_without_4f_moments": "none"}, "notes_on_the_results": {"notes": ["The mean ε₁ first rises through zero at 0.43 eV, but with an ε₂ of 28 that is too damped to count as a plasmon. The lowest zero that is sharp, or has little loss, is the plasmon at 15.24 eV.", "Up to 8 eV, the mean ε₂ of the transitions between bands has local peaks of 27 at 0.8 eV and 31 at 1.5 eV. It is already over 1 at 0.3 eV, the lowest energy that is looked at, so no onset is given. A clear window, in which it stays under 1 just above the plasmon, is looked for only where the plasmon lies under 5 eV.", "The absorption of a small sphere of it in water has no strong, clear peak between 0.5 and 5 eV, but rises to 55 μm² per μm³ by 5 eV. The sphere's plasmon needs ε₁ near −3.5 and a small ε₂.", "The remaining notes are on the crystal's structure and ground state.", "Learned potentials relaxed some other structures of this formula and put them higher, and DFT didn't calculate them, so one may still be lower."]}, "run_times": {"this_property": ["Our DFT code, r²SCAN single point with independent-particle optics (12 atoms, 250 k-points, 113 empty bands): 12 min on 4 vCPUs (AMD EPYC)."]}}